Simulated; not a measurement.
{"formula": "Li2RhIn", "space_group": "F-43m", "property": "optical response and colour of a metal", "method": {"name": "r²SCAN", "program": "dft", "known_error": "In our tests on 21 metals, its reflectance near 633 nm missed the measured one by 4 percentage points in the median, but by 19 to 28 in copper, TiN and AuAl₂, and in an earlier test by 38 in VN."}, "notes": ["The spectrum is that of independent particles, without local fields or spin–orbit coupling. The free electrons' damping isn't calculated, but taken as 0.1 eV. The transitions between bands are smeared by 0.1 eV, and their lifetimes, which would smooth peaks and dips, are left out.", "A reflectance is a flat surface's at normal incidence, and the colour is that of its mirror reflection in daylight. They and ε are means over polarisations. The film is free-standing and has that mean ε, and the sunlight is AM1.5G. The sphere is far smaller than the wavelength, and a value for a range is a mean over photon energy.", "The lowest plasmon is taken as the first energy at which ε₁ rises through zero with an ε₂ under 2, or under 5 if that zero is sharp. The strongest peak of energy loss can lie far higher."], "values": {"unscreened_plasma_energy_of_free_electrons_eV": 6.22, "lowest_plasmon_eV": 5.15, "interband_onset_eV": null, "reflectance_percent": {"450 nm": 55, "550 nm": 64, "633 nm": 68, "650 nm": 69}, "permittivity_at_633_nm": {"ε1": -11, "ε2": 12}, "interband_ε2": {"0.5 eV": 48, "0.75 eV": 37, "1 eV": 24, "1.25 eV": 16, "1.5 eV": 17, "2 eV": 11, "3 eV": 7.0, "5 eV": 1.7}, "plasmonic_quality_−ε1/ε2_at_633_nm": 0.91, "colour_CIELAB": {"L*": 84, "a*": 0, "b*": 8, "C*": 8}, "sunlight_absorbed_by_an_opaque_piece_percent": 29, "daylight_through_a_10_nm_film_percent": 36, "absorption_of_a_small_sphere_in_water_um2_per_um3": {"400 to 700 nm": 28, "700 to 1350 nm": 4.7}, "mean_interband_ε2_from_800_to_2500_nm": 29}, "structure": {"cell": {"a": 6.263}, "sites": [["Li", "4a", 0, 0, 0], ["Li", "4c", 0.25, 0.25, 0.25], ["Rh", "4b", 0.5, 0.5, 0.5], ["In", "4d", 0.75, 0.75, 0.75]], "relaxed_in": "r²SCAN", "starting_structure": "a calculated one from the Materials Project"}, "ground_state": {"method": "r²SCAN", "program": "dft", "energy_above_hull_meV_per_atom": 0, "magnetic_order": "none"}, "notes_on_the_results": {"notes": ["With the transitions between bands, the lowest plasmon lies at 5.15 eV, where the mean ε₁ rises through zero and ε₂, with the free electrons' part, is 1.7.", "Up to 8 eV, the mean ε₂ of the transitions between bands has local peaks of 64 at 0.6 eV, 2.9 at 5.8 eV and 6.3 at 7.8 eV. It is already over 1 at 0.3 eV, the lowest energy that is looked at, so no onset is given. A clear window, in which it stays under 1 just above the plasmon, is looked for only where the plasmon lies under 5 eV.", "Between 0.5 and 5 eV, a small sphere of it in water absorbs with its most prominent peak at 4.56 eV, where its cross-section for each volume is 157 μm² per μm³ and ε is −2.4 + 2.6i. The sphere's plasmon needs ε₁ near −3.5 and a small ε₂."]}, "run_times": {"this_property": ["r²SCAN single point with independent-particle optics (4 atoms, 1,024 k-points, 25 empty bands): 18 s on 4 vCPUs (AMD EPYC)."]}}